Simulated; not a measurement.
{"formula": "CaZnSi2O6", "space_group": "C2/c", "property": "point defect", "of": {"defect": "La on Ca's site"}, "method": {"name": "r²SCAN supercell at one k-point, searched from several starting structures in PBEsol, corrected for its size, and set against HSE06's band edges", "program": "VASP 6.6.1, with our DFT code for the band edges and the permittivity, and pydefect 0.10.1 for the correction", "known_error": "Twenty donors' levels were 0.15 eV from measured ones on average, but the seven deeper than 0.1 eV were 0.4 off and the worst 1.4; formation energies were 0.5 eV off for Schottky and Frenkel pairs, nearly all in halides, and a like calculation of neutral oxygen vacancies was 0.8 eV off."}, "notes": ["Charges from +1 to −1 were calculated, in a supercell of 80 atoms whose images lie 9.8 Å apart. There, at one mean-value k-point, away from Γ, VASP relaxed eleven defect structures with PBEsol, and then, with r²SCAN, the best at each charge that the defect held. A relaxation stops, often at its first step in the second functional, once it is predicted to gain under 4 meV more in the first or 8 meV in the second, and that gain is counted. One that runs out of steps may have up to 50 meV left. The size correction (after Kumagai and Oba) uses a static permittivity of 8.1 to 10.8 by axis.", "The remaining notes are on the crystal's structure and ground state.", "The gap in r²SCAN is typically 20 to 30% too narrow, by our tests."], "caution": "Some of these results are doubtful; see the notes after them.", "structure": {"cell": {"a": 9.815, "b": 8.95, "c": 5.256, "beta": 105.93}, "sites": [["Ca", "4e", 0, 0.2009, 0.25], ["Zn", "4e", 0, 0.5943, 0.25], ["Si", "8f", 0.2136, 0.0927, 0.7699], ["O", "8f", 0.1164, 0.4111, 0.1439], ["O", "8f", 0.1396, 0.2492, 0.6775], ["O", "8f", 0.1499, 0.0186, 0.005]], "relaxed_in": "r²SCAN", "starting_structure": "a measured one from the Crystallography Open Database"}, "values": {"host_band_gap_eV": 6.17, "stable_charges": [1, 0], "further_charges_may_be_stable": true, "transition_levels": [{"charges": "+1/0", "above_valence_band_eV": null, "below_conduction_band_eV": null}], "formation_energy_with_fermi_level_at_valence_band_top_eV": {"+1": -2.87, "0": null, "-1": 8.34}, "formation_energy_with_fermi_level_in_mid_gap_eV": 0.22, "growth_for_these_energies": {"favours_the_defect": "most", "chemical_potentials_from_elements_at_0_K_eV": {"La": -5.05, "Ca": -3.93}, "in_equilibrium_with": ["the phases into which the crystal would decompose, in its place", "elemental Zn", "solid SiO₂ from the Materials Project", "solid CaSiO₃ from the Materials Project", "solid Zn₂SiO₄ from the Materials Project", "solid La₂Si₂O₇ from the Materials Project"]}, "unpaired_electrons": {"+1": 0, "0": 1}}, "ground_state": {"method": "r²SCAN", "program": "our DFT code", "energy_above_hull_meV_per_atom": 10, "magnetic_order": "none"}, "notes_on_the_results": {"notes": ["Aligned by the mean electrostatic potential, HSE06's valence-band top lies 0.92 eV below r²SCAN's, and its conduction-band bottom 0.29 eV above r²SCAN's, whose gap is 4.97 eV with the supercell's settings. Unless it is said below, a deep level stays put while those edges move, so its depth changes by that edge's shift.", "It isn't known whether the defect can turn negative.", "At a charge of +1, it has 8 O at 2.37 to 2.74 Å, where Ca had 8 O at 2.33 to 2.74 Å. At a charge of 0 the defect has the localised electron. 100% of its orbital is on one La. The La's 8 bonds to O, of 2.37 to 2.74 Å, lengthen by between 0.04 and 0.18 Å.", "At a charge of −1 it or the atoms near it can rearrange, but the best such structure that was found misses being stable by 0.02 eV where it comes nearest: it has 8 O at 2.36 to 2.76 Å, where Ca had 8 O at 2.33 to 2.74 Å, and 2 Si atoms have moved 0.7 Å off their sites.", "These energies put the crystal 10 meV per atom above its competing phases of other formulas, which is within the functional's error, so it is taken as level with them, which narrows the chemical potentials' range or fixes them.", "The following capture's numbers are only for information, and aren't settled, since the energy of one of its two charges isn't. At a charge of 0 the defect can capture a hole from the valence-band top, which frees 5.01 eV. The atoms then move, by 1.7 amu^½ Å in mass-weighted distance, and give 1.09 eV to phonons, so the emission peaks at 3.93 eV. Of that relaxation, 0.45 eV is the correction for the cell's size, mostly for the ions' polarisation beyond it. The motion and its forces are only those within the cell. By the forces that set off that motion, the phonons' mean energy is 69 meV, and so the Huang–Rhys factor is 16. That makes the band 0.65 eV wide at half its height in the cold, and 0.69 eV at 300 K. The two states' parabolas cross 3.5 eV up, which is the classical barrier to capture without light. Any error in HSE06's gap passes into these energies.", "Where La has a partly filled d or f shell, its levels are less sure, since r²SCAN misplaces such a shell. At a charge of −1 the extra electrons spread widely from each of the search's usual starting structures that settled in PBEsol, whose conduction band lies too low. So four distorted starting structures were relaxed again at a k-point where that band lies 0.89 eV higher. The lowest structure that kept those electrons localised was relaxed in r²SCAN at the usual k-point, and kept them there too.", "At a charge of 0 the electron settles on La, whose empty 4f levels r²SCAN puts too low, so that charge's energy and levels aren't settled.", "These numbers aren't settled, and are only for information. With the Fermi level at the valence-band top, the formation energy came out at 2.14 eV at a charge of 0. A localised carrier's energy is from an orbital of the distorted cell without it, and moves with its band edge from r²SCAN to HSE06. Counted from the valence-band top, the runs put the level (+1/0) at 5.01 eV.", "O₂ is taken as no richer than at 1000 K and 1 bar, and all else is at 0 K. With the Fermi level less than 2.87 eV above the valence-band top its energy is below zero, so it would form until it had pushed the Fermi level back.", "Only the nearest neighbours are listed, so longer bonds may be left out. HSE06 often makes so wide a gap too narrow, by a few tenths of an eV or, in the widest, by over 2 eV, so levels may lie further from one edge or both than is given, and one just inside the true gap may be missed. The edges' error also passes into the formation energies of charged states, and of those with a shallow or localised carrier."]}, "run_times": {"this_property": ["Our DFT code, r²SCAN single point (20 atoms, 45 k-points): 12 s on 4 vCPUs (AMD EPYC).", "Our DFT code, HSE06 single point with band energies (20 atoms, 30 k-points, bands at 2 k-points): 49 s on 16 vCPUs (AMD EPYC).", "Our DFT code, r²SCAN single point with band energies (20 atoms, 90 k-points, bands at 4 k-points): 29 s on 4 vCPUs (AMD EPYC).", "Our DFT code, r²SCAN DFPT Γ-point phonons, permittivity and Born charges with their ground state (20 atoms, 45 k-points, further k-points of its own for the field's response): 28 s on 16 vCPUs (AMD EPYC).", "pydefect, finite-size charge corrections, 16 runs: 2 to 3 s each on 4 vCPUs (AMD EPYC), summing to 46 s.", "Its runs, timed or not, include those on the perfect crystal, and any on an element, but not those behind its hull of competing phases."]}}